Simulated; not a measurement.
{"formula": "Ca3Y2NpN6", "space_group": "C2/m", "property": "magnetic ground state among collinear orders", "method": {"name": "r²SCAN", "program": "dft", "known_error": "On compounds of Ce, Yb and the actinides in our tests, it told rightly whether a magnet has a net moment or is an antiferromagnet in 29 of 41, and gave moments to 30 of 43 that have no magnetic order."}, "notes": ["The moments are spins alone, and a site's is that within a sphere whose radius is about 0.4 of its atom's shortest bond.", "A label such as N1 counts that element's sites, in the structure's order.", "The values with spin–orbit coupling rest on a further run, with no atom moved and the spins started along c. All the others leave it out. A small change in an actinide's spin doesn't show that the coupling matters little.", "A partly filled 5f shell has several states in r²SCAN, and a calculation can end in one that is up to 0.1 eV per atom above the lowest, with another gap and another ranking of the magnetic orders.", "The moments on neptunium are the spins alone, without the orbital moment, which opposes the spin and is usually as large or larger. The real moments on neptunium, and their order, may be quite different, or they may vanish.", "r²SCAN puts the filled 5f levels of neptunium too high and the empty ones too low, so the real gap may be much wider than r²SCAN's.", "With spin–orbit coupling a gap in r²SCAN is usually too narrow, so it needn't be nearer the real one than the gap without."], "caution": "Some of these results are doubtful; see the notes after them.", "structure": {"cell": {"a": 5.981, "b": 10.366, "c": 6.013, "beta": 109.44}, "sites": [["Ca", "2a", 0, 0, 0], ["Ca", "4g", 0, 0.3341, 0], ["Y", "4h", 0, 0.1669, 0.5], ["Np", "2d", 0, 0.5, 0.5], ["N", "4i", 0.2665, 0, 0.7145], ["N", "8j", 0.2277, 0.3458, 0.721]], "relaxed_in": "r²SCAN", "starting_structure": "a calculated one from the Alexandria database"}, "values": {"magnetic_order": "antiferromagnetic", "kind_of_order_is_decided_in_this_method": true, "net_moment_μB_per_formula_unit": 0.0, "site_moments_μB": {"Np": [1.17, -1.17], "N1": [0.06, -0.06], "N2": [0.06, -0.06]}, "with_spin_orbit": {"sizes_of_spin_moments_μB": {"Np": 1.07}}, "without_it_on_the_same_k_points": {"sizes_of_spin_moments_μB": {"Np": 1.17}}, "list_of_orders": [{"order": "the ground state's order (spins opposed in none of the Np–Np pairs at 5.98 Å, all at 6.01 Å and all at 6.93 Å)", "energy_meV_per_magnetic_atom": -0.7}, {"order": "parallel spins", "energy_meV_per_magnetic_atom": 0}, {"order": "spins opposed in 2/3 of the Np–Np pairs at 5.98 Å, none at 6.01 Å and all at 6.93 Å", "energy_meV_per_magnetic_atom": 1.1}, {"order": "spins opposed in 2/3 of the Np–Np pairs at 5.98 Å, none at 6.01 Å and none at 6.93 Å", "energy_meV_per_magnetic_atom": 1.3}]}, "ground_state": {"method": "r²SCAN", "program": "dft", "energy_above_hull_meV_per_atom": 0}, "notes_on_the_results": {"notes": ["By their coarse meshes of k-points, the list's energies can be several meV off.", "Spins are parallel out to 5.98 Å, and opposed in all of the Np–Np pairs at 6.01 Å and in all at 6.93 Å. The spins form alternating (001) layers, 5.7 Å apart.", "This is the lowest state found from eight collinear starts. The list's distances and energies, per Np, are from rougher runs with fewer k-points, on the structure relaxed from parallel spins. With the full k-points, and relaxed only where that promised a gain, this state lies 0.7 meV per Np below parallel spins. Relaxing this order promised next to no gain, so its structure is the one to which the parallel start relaxed. The list leaves out further states, from +1.5 up."]}}